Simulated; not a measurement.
{"formula": "ZnIn2CrO6", "space_group": "P1", "property": "orbital make-up of the electronic states", "method": {"name": "r²SCAN+U (U = 1 eV on Cr), with Löwdin's projections of the states", "program": "our DFT code", "known_error": "In our tests on eleven compounds of Cr to Ni, VASP's U, which acts on other orbitals than our DFT code's, gave the d states 1 to 9 points more of the valence edge, in one made the lowest empty state another band's, and moved the d states' centre up by up to 0.4 eV and the anion's p down by up to 0.6 in the five where those were compared, while another choice of orbitals often changes a share by 10 to 60% of itself."}, "notes": ["Our DFT code projects the states on free atoms' orbitals, made orthogonal by Löwdin's method, and our own script averages over energy, so counts and shares are approximate.", "A shell's centre is the mean energy of the middle 80% of its filled states, over all its element's atoms, and its marks are the means around their 10% and 90% points. Its count includes its share of the bonds, so a formally empty shell has one too.", "What a shell has below the lowest energy that is counted, as in the 2s bands of N, O and F, is left out, so its count can be short.", "In our tests against measurement (in arXiv:1505.05245 and arXiv:2007.11150), r²SCAN put the d states of Zn and Cd 1.6 to 3.2 eV too high.", "Energies are from the valence-band top, and states are counted down to −12 eV, or −17 for Zn 3d and In 5s. A shell may have gaps between its marks, so its centre is a mean and needn't be a level. Weight in a distant band can pull a mark far out, and the centre too.", "The U lowers the filled states of the shell that it acts on and raises the empty ones, so these figures depend on its size.", "The shares of the highest filled and the lowest empty state are means over any states that are degenerate with them. Those within 0.3 eV can differ, since a flatter band nearby can outweigh that state.", "The rest of the states lies in shells that aren't named, such as most elements' outer s, or in no orbital, as between the atoms. Most metals' empty p shells aren't projected on, so their neighbours' counts and shares take in part of that weight.", "These states are calculated without spin–orbit coupling, which would split In 5p.", "The remaining notes are on the crystal's structure and ground state.", "r²SCAN+U can choose the wrong magnetic order, or give one to a crystal that really has none."], "caution": "The crystal's structure or ground state is in some doubt; see the notes after the results.", "structure": {"cell": {"a": 5.222, "b": 5.298, "c": 5.549, "alpha": 117.96, "beta": 90.87, "gamma": 119.04}, "sites": [["Zn", "1a", 0, 0, 0], ["In", "1a", 0.2329, 0.4644, 0.6732], ["In", "1a", 0.7437, 0.4678, 0.185], ["Cr", "1a", 0.5258, 0.0393, 0.549], ["O", "1a", 0.1799, 0.9579, 0.3493], ["O", "1a", 0.3216, 0.9576, 0.8336], ["O", "1a", 0.4456, 0.6095, 0.37], ["O", "1a", 0.6406, 0.5238, 0.8294], ["O", "1a", 0.803, 0.2002, 0.3424], ["O", "1a", 0.9044, 0.2229, 0.8379]], "relaxed_in": "r²SCAN+U (U = 1 eV on Cr)", "starting_structure": "a calculated one from the Alexandria database"}, "values": {"filled_shells": {"Zn 3d": {"electrons_per_atom": 9.9, "centre_eV": -4.74, "lower_mark_eV": -5.7, "upper_mark_eV": -2.6}, "In 5s": {"electrons_per_atom": 0.5, "centre_eV": -5.21, "lower_mark_eV": -6.5, "upper_mark_eV": -2.3}, "In 5p": {"electrons_per_atom": 0.7, "centre_eV": -3.77, "lower_mark_eV": -5.6, "upper_mark_eV": -1.5}, "Cr 3d": {"electrons_per_atom": 3.9, "centre_eV": -2.91, "lower_mark_eV": -5.6, "upper_mark_eV": -0.3}, "O 2p": {"electrons_per_atom": 5.0, "centre_eV": -2.83, "lower_mark_eV": -5.5, "upper_mark_eV": -0.9}}, "shares_within_0.3_eV_of_the_valence_band_top_percent": {"O 2p": 55, "Cr 3d": 37, "Zn 3d": 3, "In 5p": 2, "In 5s": 1, "the rest": 3}, "shares_within_0.3_eV_of_the_conduction_band_bottom_percent": {"Cr 3d": 61, "O 2p": 31, "In 5p": 2, "In 5s": 2, "Zn 3d": 1, "the rest": 3}, "shares_of_the_highest_filled_state_percent": {"O 2p": 55, "Cr 3d": 39, "Zn 3d": 1, "In 5p": 1, "the rest": 4}, "shares_of_the_lowest_empty_state_percent": {"Cr 3d": 63, "O 2p": 29, "In 5s": 3, "In 5p": 2, "the rest": 3}, "other_spins_edge_below_the_valence_band_top_eV": 0.45, "other_spins_edge_above_the_conduction_band_bottom_eV": 1.6, "top_and_bottom_have_opposite_spins": false}, "ground_state": {"method": "r²SCAN+U", "program": "our DFT code", "energy_above_hull_meV_per_atom": 93, "magnetic_order": "ferromagnetic"}, "notes_on_the_results": {"notes": ["The remaining notes are on the crystal's structure and ground state.", "The electrons with a U may settle in several states, and this is the lowest that a search found in this cell.", "In our tests on oxides of tetravalent or pentavalent Cr, so narrow a gap in r²SCAN with a U was typically a quarter of HSE06's. So it may be several times too narrow, though the only one that we could set against measurement was too wide."]}, "run_times": {"this_property": ["Our DFT code, r²SCAN+U single point with density of states (10 atoms, 392 k-points, 2,184-point k-mesh for the density of states, spin-polarised): 2.9 min on 16 vCPUs (AMD EPYC)."]}}